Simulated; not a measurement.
{"formula": "Fe2PdAl3", "space_group": "P4/mmm", "property": "surface energy and work function", "of": {"face": "(1 0 1)", "termination": "FeAl, with PdAl at 0.93 Å beneath it as cut"}, "method": {"name": "r²SCAN on a slab", "program": "dft"}, "notes": ["The slab is bare and stoichiometric. A learned potential (PET-OMat) chose its cut and starting positions, from which r²SCAN relaxed it.", "The remaining notes are on the crystal's structure and ground state.", "r²SCAN puts the magnetic metals Cr, Fe and Co too low in energy beside many of their compounds, so one that has been made can seem unstable, most of all where that element is among its competing phases.", "r²SCAN can give a metal moments that are too large, or that the real one lacks, and can choose the wrong order."], "caution": "Some of these results are doubtful; see the notes after them.", "values": {"surface_energy_J_per_m2": null, "work_function_eV": null}, "structure": {"cell": {"a": 2.971, "c": 8.757}, "sites": [["Fe", "2g", 0, 0, 0.3429], ["Pd", "1a", 0, 0, 0], ["Al", "1d", 0.5, 0.5, 0.5], ["Al", "2h", 0.5, 0.5, 0.1839]], "relaxed_in": "r²SCAN", "starting_structure": "a calculated one from the Alexandria database", "slab": {"atoms": 48, "thickness_A": 11.3, "surface_cell": {"a": 5.94, "b": 9.71, "gamma": 72.2}}}, "ground_state": {"method": "r²SCAN", "program": "dft", "energy_above_hull_meV_per_atom": 49, "magnetic_order": "antiferromagnetic"}, "notes_on_the_results": {"notes": ["The slab, or the cell that it's set against, may not have kept the crystal's state of spins and orbitals. So its figures are unreliable, and none is given as a value.", "The cut breaks 29.1 Fe–Al (2.51 to 2.52 Å), 14.6 Pd–Al (2.65 Å), 7.3 Al–Al (2.97 Å), 3.6 Fe–Fe (2.75 Å) and 3.6 Pd–Pd (2.97 Å) bonds per nm², for the two new faces together."], "on_the_method": {"known_error": "None applies, since it gives no value."}}, "run_times": {"this_property": ["The learned potential PET-OMat, first guess at the structure, which DFT may not use (12 atoms): 7 s on 4 vCPUs (AMD EPYC).", "The learned potential PET-OMat, screening and relaxations of candidate slabs, 4 runs: from 48 s (at most 96 atoms, 1 face) to 4.0 min (at most 96 atoms, 13 faces) on 16 vCPUs (AMD EPYC), summing to 7.0 min.", "r²SCAN relaxation in a fixed cell, 4 runs (spin-polarised, cell with vacuum): from 22 s (24 atoms, 81 k-points, 6 steps) to 3.0 min (48 atoms, 35 k-points, 7 steps) on 16 vCPUs, summing to 7.6 min.", "r²SCAN single point, 8 runs (spin-polarised): from 19 s (12 atoms, 1,352 k-points) to 5.2 min (48 atoms, 70 k-points, cell with vacuum) on 16 vCPUs, summing to 15 min.", "Together these used 7.8 vCPU-hours.", "These runs were for 4 cuts of its faces together."]}}